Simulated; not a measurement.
{"formula": "PdCu", "space_group": "R-3m", "property": "electric field gradients and quadrupole couplings", "method": {"name": "r²SCAN", "program": "our DFT code", "known_error": "In our tests on 74 crystals, 83 quadrupole couplings of various elements lay typically 10% from the measured ones, and within 25% four times in five, though small ones can be far off."}, "notes": ["The gradients are for atoms at rest. Vzz is the tensor's principal value of largest size. A coupling is the size of eQVzz/h, for the isotope's tabulated quadrupole moment Q (Stone, IAEA, INDC(NDS)-0833, 2021).", "The gradient at Pd is what is left of large parts that cancel. In our repeats of gradients over 0.3 × 10²¹ V/m² that passed our other checks, our DFT code's and VASP's sizes differed by over a quarter at 3 of 36 sites of Pd and 12 of 55 of Pt."], "caution": "Some of these results are doubtful; see the notes after them.", "values": {"sites": {"Pd": {"Vzz_1e21_V_per_m2": 0.73, "asymmetry": 0.0, "isotope": "105Pd", "quadrupole_coupling_size_MHz": 11.7, "highest_NQR_line_MHz": 3.5}, "Cu": {"Vzz_1e21_V_per_m2": -1.73, "asymmetry": 0.0, "Vzz_axis": "along c", "isotope": "63Cu", "quadrupole_coupling_size_MHz": 9.2, "highest_NQR_line_MHz": 4.6}}}, "structure": {"cell": {"a": 2.706, "c": 12.644}, "sites": [["Pd", "3a", 0, 0, 0], ["Cu", "3b", 0, 0, 0.5]], "relaxed_in": "r²SCAN", "starting_structure": "a calculated one from the Alexandria database"}, "ground_state": {"method": "r²SCAN", "program": "our DFT code", "energy_above_hull_meV_per_atom": 38, "magnetic_order": "none"}, "notes_on_the_results": {"notes": ["By Löwdin's projections, Cu's d orbitals hold 9.80 electrons, and dxy + dx²−y² − (dxz + dyz)/2 − dz² is +0.03, with z along the axis of Vzz. These counts move charge from anions to cations, so they compare only between sites with like neighbours, and to about 0.03 electron. A positive imbalance makes Vzz more positive, but uneven p orbitals, which aren't counted, often outweigh it.", "At Pd, a coarser mesh of k-points may change the gradient by up to a quarter, or by 0.04 × 10²¹ V/m² where it is small.", "The remaining notes are on the crystal's structure and ground state.", "The crystal lies 38 meV per atom above another structure of this formula, a measured one (COD 9008813) in space group Pm-3m."]}, "run_times": {"this_property": ["Our DFT code, r²SCAN single point with electric field gradients (2 atoms, 37,044 k-points): 13 s on 16 vCPUs (Intel Xeon).", "Our DFT code, r²SCAN single point with electric field gradients (2 atoms, 16,384 k-points): 34 s on 4 vCPUs (Intel Xeon).", "Our DFT code, r²SCAN single point (2 atoms, 8,788 k-points): 41 s on 4 vCPUs (Intel Xeon).", "Together these used 8.5 vCPU-minutes."]}}